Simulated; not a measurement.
{"formula": "BaMgAg2", "space_group": "R3m", "property": "electric field gradients and quadrupole couplings", "method": {"name": "r²SCAN", "program": "dft", "known_error": "In our tests on 74 crystals, 83 quadrupole couplings of various elements lay typically 10% from the measured ones, and within 25% four times in five, though small ones can be far off."}, "notes": ["The gradients are for atoms at rest. Vzz is the tensor's principal value of largest size. A coupling is the size of eQVzz/h, for the isotope's tabulated quadrupole moment Q (Stone, IAEA, INDC(NDS)-0833, 2021). A site's number counts its element's sites in the structure's order."], "caution": "Some of these results are doubtful; see the notes after them.", "values": {"sites": {"Ba": {"Vzz_1e21_V_per_m2": -4.97, "asymmetry": 0.0, "isotope": "137Ba", "quadrupole_coupling_size_MHz": 28.4, "highest_NQR_line_MHz": 14.2}, "Mg": {"Vzz_1e21_V_per_m2": 2.23, "asymmetry": 0.0, "Vzz_axis": "along c", "isotope": "25Mg", "quadrupole_coupling_size_MHz": 10.7, "highest_NQR_line_MHz": 3.22}, "Ag1": {"Vzz_1e21_V_per_m2": 6.87, "asymmetry": 0.0}, "Ag2": {"Vzz_1e21_V_per_m2": 11.1, "asymmetry": 0.0}}}, "structure": {"cell": {"a": 4.787, "c": 17.604}, "sites": [["Ba", "3a", 0, 0, 0], ["Mg", "3a", 0, 0, 0.1936], ["Ag", "3a", 0, 0, 0.5063], ["Ag", "3a", 0, 0, 0.8052]], "relaxed_in": "r²SCAN", "starting_structure": "a calculated one from the Alexandria database"}, "ground_state": {"method": "r²SCAN", "program": "dft", "energy_above_hull_meV_per_atom": 87, "magnetic_order": "none"}, "notes_on_the_results": {"notes": ["At Ba, Ag1 and Ag2, a coarser mesh of k-points may change the gradient by up to a quarter, or by 0.04 × 10²¹ V/m² where it is small.", "The remaining notes are on the crystal's structure and ground state.", "The crystal's relaxation began in space group Cm with 4 atoms in the primitive cell, and ended within 0.03 Å of the higher symmetry of space group R3m.", "Another structure of this formula, one from Alexandria in space group R-3m, lies 82 meV per atom below the crystal."]}, "run_times": {"this_property": ["r²SCAN single point with electric field gradients, 2 runs (4 atoms): 49 s (3,468 k-points) and 1.9 min (8,993 k-points) on 16 vCPUs (Intel Xeon)."]}}